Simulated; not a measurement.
{"formula": "PtF4", "space_group": "P2_12_12_1", "property": "band gap", "method": {"name": "HSE06, without phonons or spin–orbit coupling, but for the values that name the coupling", "program": "dft", "known_error": "We have no test on such crystals, and in our tests on nine compounds of Pd, Pt or Ir without moments, none an oxide, fluoride or chloride, HSE06 missed the measured gap by 0.3 eV on average, either way."}, "notes": ["If this gap lies between the filled and the empty d levels of Pt, excitations within that shell can absorb light far below it.", "The change that spin–orbit coupling makes to the gap is from HSE06 made self-consistent with it."], "structure": {"cell": {"a": 5.485, "b": 4.946, "c": 9.224}, "sites": [["Pt", "4a", 0.117, 0.0922, 0.1295], ["F", "4a", 0.0897, 0.7679, 0.5302], ["F", "4a", 0.1147, 0.7772, 0.0162], ["F", "4a", 0.1717, 0.0695, 0.7628], ["F", "4a", 0.1475, 0.4316, 0.2574]], "relaxed_in": "r²SCAN", "starting_structure": "a calculated one from the Open Quantum Materials Database"}, "values": {"band_gap_eV": 3.16, "gap_type": "direct", "valence_top_at": "Γ", "conduction_bottom_at": "Γ", "least_direct_gap_eV": 3.16, "band_gap_with_spin_orbit_eV": 3.02, "least_direct_gap_with_spin_orbit_eV": 3.02}, "ground_state": {"method": "r²SCAN", "program": "dft", "energy_above_hull_meV_per_atom": 49, "band_gap_eV": 1.54, "band_gap_with_spin_orbit_eV": 1.4, "magnetic_order": "none"}, "notes_on_the_results": {"notes": ["The remaining notes are on the crystal's structure and ground state.", "The crystal lies 49 meV per atom above another structure of this formula, a measured one (COD 4030430) in space group Fdd2."]}, "run_times": {"this_property": ["HSE06 single point with band energies, 2 runs (20 atoms): 22 s (18 k-points, bands at 2 k-points) and 30 s (54 k-points, bands at 7 k-points) on 16 vCPUs (AMD EPYC).", "HSE06+SOC single point with band energies (20 atoms, 18 k-points, bands at 2 k-points): 2.6 min on 32 vCPUs (Intel Xeon).", "Together these used 98 vCPU-minutes."]}}